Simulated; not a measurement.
{"formula": "Ba2Pt3", "space_group": "Cmce", "property": "optical response and colour of a metal", "method": {"name": "r²SCAN", "program": "dft", "known_error": "In our tests on 21 metals, its reflectance near 633 nm missed the measured one by 4 percentage points in the median, but by 19 to 28 in copper, TiN and AuAl₂, and in an earlier test by 38 in VN."}, "notes": ["The spectrum is that of independent particles, without local fields or spin–orbit coupling. The free electrons' damping isn't calculated, but taken as 0.1 eV. The transitions between bands are smeared by 0.1 eV, and their lifetimes, which would smooth peaks and dips, are left out.", "A reflectance is a flat surface's at normal incidence, and the colour is that of its mirror reflection in daylight. They and ε are means over polarisations. The film is free-standing and has that mean ε, and the sunlight is AM1.5G. The sphere is far smaller than the wavelength, and a value for a range is a mean over photon energy. The dip is the lowest clear local minimum from 390 to 750 nm, and its place is only rough.", "The lowest plasmon is taken as the first energy at which ε₁ rises through zero with an ε₂ under 2, or under 5 if that zero is sharp. The strongest peak of energy loss can lie far higher. Over 8 eV ε₁ often grazes zero, so the plasmon can be many eV wide, and another zero could have counted. Its energy hasn't been tested against measurement."], "structure": {"cell": {"a": 5.546, "b": 10.624, "c": 8.568}, "sites": [["Ba", "8f", 0, 0.1559, 0.4092], ["Pt", "4a", 0, 0, 0], ["Pt", "8e", 0.25, 0.4132, 0.25]], "relaxed_in": "r²SCAN", "starting_structure": "a calculated one from the Open Quantum Materials Database"}, "values": {"unscreened_plasma_energy_of_free_electrons_eV": 2.55, "least_unscreened_plasma_energy_over_polarisations_eV": 1.48, "polarisation_of_plasmon_and_onset": "along a", "lowest_plasmon_eV": 10.28, "interband_onset_eV": null, "reflectance_percent": {"450 nm": 45, "550 nm": 46, "633 nm": 42, "650 nm": 43}, "permittivity_at_633_nm": {"ε1": 5.8, "ε2": 13}, "dip_in_reflectance": {"wavelength_nm": 620, "reflectance_percent": 42}, "interband_ε2": {"0.5 eV": 24, "0.75 eV": 19, "1 eV": 16, "1.25 eV": 17, "1.5 eV": 19, "2 eV": 13, "3 eV": 12, "5 eV": 6.5}, "colour_CIELAB": {"L*": 72, "a*": -1, "b*": 0, "C*": 1}, "sunlight_absorbed_by_an_opaque_piece_percent": 54, "daylight_through_a_10_nm_film_percent": 32, "width_of_hyperbolic_range_eV": 0.0, "absorption_of_a_small_sphere_in_water_um2_per_um3": {"400 to 700 nm": 13, "700 to 1350 nm": 4.7}, "mean_interband_ε2_from_800_to_2500_nm": 18}, "ground_state": {"method": "r²SCAN", "program": "dft", "energy_above_hull_meV_per_atom": 0, "magnetic_order": "none"}, "notes_on_the_results": {"notes": ["The free electrons' plasma energy is 2.55 eV (3.2 along a, 1.5 along b and 2.7 along c). The plasmon is given for light polarised along a, where the crystal conducts best. That polarisation's ε₁ first rises through zero at 0.86 eV, but with an ε₂ of 26 that is too damped to count as a plasmon. The lowest zero that is sharp, or has little loss, is the plasmon at 10.28 eV.", "For light polarised along a, the ε₂ of the transitions between bands is already over 1 at 0.3 eV, the lowest energy that is looked at, so no onset is given. A clear window, in which it stays under 1 just above the plasmon, is looked for only where the plasmon lies under 5 eV.", "At 633 nm, by axis, ε is 2.8 + 16i along a, 11 + 6.4i along b and 3.2 + 16i along c. Depending on the polarisation, it reflects 47% along a, 34% along b and 47% along c, a contrast of 13 points.", "The absorption of a small sphere of it in water has no strong, clear peak between 0.5 and 5 eV, but rises to 72 μm² per μm³ by 5 eV. The sphere's plasmon needs ε₁ near −3.5 and a small ε₂.", "From 2.31 eV to 4.58 eV, ε₁ is negative for one polarisation and positive for another, and that is the widest of several such stretches. But to count as hyperbolic it has to be larger in size than ε₂ in both, and no such range is 0.05 eV wide. Within that stretch it comes nearest at 3.74 eV, where ε is −3.0 + 8.9i along a, 5.5 + 16i along b and −1.9 + 9.1i along c."]}, "run_times": {"this_property": ["r²SCAN single point with independent-particle optics (10 atoms, 240 k-points, 120-point k-mesh for the optics, 196 bands, k·p interpolation between the k-points): 2.5 min on 4 vCPUs (AMD EPYC)."]}}